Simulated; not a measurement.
{"formula": "BaCr4S7", "space_group": "P2_1/c", "property": "electric field gradients and quadrupole couplings", "method": {"name": "r²SCAN", "program": "dft", "known_error": "In our tests on 74 crystals, none a known magnet or with a U, 83 quadrupole couplings lay typically 10% from the measured ones, but small ones can be far off, and in four salts with nearly degenerate d orbitals Fe's Mössbauer splittings were mostly 1.6 to 3 times too large."}, "notes": ["The gradients are for atoms at rest. Vzz is the tensor's principal value of largest size. A coupling is the size of eQVzz/h, for the isotope's tabulated quadrupole moment Q (Stone, IAEA, INDC(NDS)-0833, 2021). A site's number counts its element's sites in the structure's order.", "The gradients are those of the magnetic state, whose order, uneven filling of the orbitals or slight distortion can give a site a gradient or an asymmetry that the structure's symmetry forbids. Where it makes a site's atoms differ, the largest is given. An NQR line leaves out the hyperfine field of that order, which would split it.", "The remaining notes are on the crystal's structure and ground state.", "r²SCAN can choose the wrong magnetic order, or give one to a crystal that really has none."], "caution": "Some of these results are doubtful; see the notes after them.", "values": {"sites": {"Ba": {"Vzz_1e21_V_per_m2": 5.06, "asymmetry": 0.18, "isotope": "137Ba", "quadrupole_coupling_size_MHz": 28.9, "highest_NQR_line_MHz": 14.5}, "Cr1": {"Vzz_1e21_V_per_m2": -1.23, "asymmetry": 0.25, "isotope": "53Cr", "quadrupole_coupling_size_MHz": 4.46, "highest_NQR_line_MHz": 2.25}, "Cr2": {"Vzz_1e21_V_per_m2": -1.98, "asymmetry": 0.79, "isotope": "53Cr", "quadrupole_coupling_size_MHz": 7.19, "highest_NQR_line_MHz": 3.95}, "Cr3": {"Vzz_1e21_V_per_m2": -1.35, "asymmetry": 0.68, "isotope": "53Cr", "quadrupole_coupling_size_MHz": 4.91, "highest_NQR_line_MHz": 2.64}, "Cr4": {"Vzz_1e21_V_per_m2": 1.11, "asymmetry": 0.6, "isotope": "53Cr", "quadrupole_coupling_size_MHz": 4.03, "highest_NQR_line_MHz": 2.13}, "S1": {"Vzz_1e21_V_per_m2": -1.87, "asymmetry": 0.51, "Vzz_axis": "at 46° to its shortest bond (to Cr)", "isotope": "33S", "quadrupole_coupling_size_MHz": 3.13, "highest_NQR_line_MHz": 1.63}, "S2": {"Vzz_1e21_V_per_m2": 3.33, "asymmetry": 0.31, "Vzz_axis": "towards a neighbouring Cr", "isotope": "33S", "quadrupole_coupling_size_MHz": 5.59, "highest_NQR_line_MHz": 2.84}, "S3": {"Vzz_1e21_V_per_m2": 1.82, "asymmetry": 0.86, "Vzz_axis": "at 30° to its shortest bond (to Cr)", "isotope": "33S", "quadrupole_coupling_size_MHz": 3.06, "highest_NQR_line_MHz": 1.71}, "S4": {"Vzz_1e21_V_per_m2": 2.69, "asymmetry": 0.43, "Vzz_axis": "towards a neighbouring Cr", "isotope": "33S", "quadrupole_coupling_size_MHz": 4.51, "highest_NQR_line_MHz": 2.32}, "S5": {"Vzz_1e21_V_per_m2": -7.27, "asymmetry": 0.36, "Vzz_axis": "along a", "isotope": "33S", "quadrupole_coupling_size_MHz": 12.2, "highest_NQR_line_MHz": 6.23}, "S6": {"Vzz_1e21_V_per_m2": 3.39, "asymmetry": 0.39, "Vzz_axis": "towards a neighbouring Cr", "isotope": "33S", "quadrupole_coupling_size_MHz": 5.69, "highest_NQR_line_MHz": 2.92}, "S7": {"Vzz_1e21_V_per_m2": 2.11, "asymmetry": 0.73, "Vzz_axis": "at 27° to its shortest bond (to Cr)", "isotope": "33S", "quadrupole_coupling_size_MHz": 3.55, "highest_NQR_line_MHz": 1.93}}}, "structure": {"cell": {"a": 6.79, "b": 22.885, "c": 5.943, "beta": 89.97}, "sites": [["Ba", "4e", 0.1281, 0.1721, 0.1068], ["Cr", "4e", 0.1279, 0.5005, 0.2317], ["Cr", "4e", 0.3688, 0.7494, 0.1184], ["Cr", "4e", 0.3706, 0.6274, 0.7412], ["Cr", "4e", 0.3751, 0.0076, 0.2558], ["S", "4e", 0.1196, 0.062, 0.4168], ["S", "4e", 0.1279, 0.5555, 0.5866], ["S", "4e", 0.1365, 0.7005, 0.865], ["S", "4e", 0.3725, 0.5605, 0.0606], ["S", "4e", 0.3684, 0.6695, 0.3787], ["S", "4e", 0.3792, 0.0596, 0.9047], ["S", "4e", 0.3987, 0.2009, 0.6353]], "relaxed_in": "r²SCAN", "starting_structure": "a calculated one from the Materials Project"}, "ground_state": {"method": "r²SCAN", "program": "dft", "energy_above_hull_meV_per_atom": 8, "magnetic_order": "antiferromagnetic"}, "notes_on_the_results": {"notes": ["By Löwdin's projections, S2's p orbital along the axis of Vzz holds 1.54 electrons, and the two across it 1.59 each on average; S5's p orbital along the axis of Vzz holds 1.69 electrons, and the two across it 1.51 each on average; S6's p orbital along the axis of Vzz holds 1.54 electrons, and the two across it 1.60 each on average. These counts move charge from anions to cations, so they compare only between sites with like neighbours, and to about 0.03 electron. In our tests an imbalance of under 0.2 electron followed the gradient poorly.", "Where the asymmetry is near 1, Vzz's sign and axis say little.", "The remaining notes are on the crystal's structure and ground state.", "Without a U, the gap in r²SCAN of a compound with moments on an open d shell can be several times too narrow."]}, "run_times": {"this_property": ["r²SCAN single point with electric field gradients (96 atoms, 24 k-points, spin-polarised): 5.0 min on 16 vCPUs (AMD EPYC).", "r²SCAN single point (96 atoms, 24 k-points, spin-polarised): 9.5 min on 16 vCPUs (AMD EPYC).", "Together these used 3.9 vCPU-hours."]}}